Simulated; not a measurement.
{"material": "amorphous Ge₃₆As₂₈Te₂₆S₁₀", "family": "selector and phase-change alloys", "design": {"base": "Ge", "second": "S", "second_percent": 10, "third": "Te", "third_percent": 26, "fourth": "As", "fourth_percent": 28}, "nominal_atomic_percent": {"As": 28.0, "Ge": 36.0, "S": 10.0, "Te": 26.0}, "method": "One cell of this glass, which learned potentials quenched from the melt and DFT then relaxed. One cell's values scatter about the glass's. The melts were cooled under a load, which was chosen to bring six trial glasses near their measured densities. So fast a quench leaves more disorder than a real glass has, and the composition may really crystallise or unmix. VASP then calculated the cells in r²SCAN+rVV10 at one k-point, without spin. A learned potential proposes how the ions follow a strain or a field, and directions in which it slides are pinned. That can leave one cell's modulus a fifth too high. The moduli are Voigt's averages, an upper bound. Neighbours are counted within 0.4 Å of the sum of their covalent radii but not across four-membered rings, and their means are over the atoms. The mean bond length averages each kind of bond's median. The formation energy is from the elements' crystals and molecules, with no correction. The electrons' responses are plain r²SCAN's. The spectrum is of independent electrons on a finer mesh, with the empty bands raised by HSE06's shift. Tauc's line is fitted where α is 100,000 to 400,000 per cm. The index is at 1550 nm, from that spectrum alone. The index leaves out the defects' absorption, below the Tauc gap or under 0.25 eV in r²SCAN. A nearly gapless cell's index can be a fifth from the others'.", "check_against_measurements": {"summary": "Against measurements on chalcogenide films and glasses, this method's mean error, and its root-mean-square error in a change, were: density 3% low and 4% (32 cases, and 1 with no value); Young's modulus 14% low and 20% (32 cases); index 7% high and 11% (18 cases); dielectric constant κ 4% high and 24% (8 cases, and 2 with no value); Tauc gap 22% low and 29% (27 cases). Over amorphous materials of all sorts, they were 1% high and 2% for 50 bond lengths, and 1% high and 13% for 53 coordination numbers. Between like materials the Tauc gap did no better than predicting no change. There were too few cases to judge dielectric constant κ. No formation energy or thermal conductivity was compared.", "properties": {"density": {"bar": "met", "least_change_taken_as_resolved": "10%"}, "Young's modulus": {"bar": "missed, with an error in a change of 20%, against a bar of 13% and 44% for predicting no change", "least_change_taken_as_resolved": "22%"}, "refractive index": {"bar": "missed, with an error in a change of 11%, against a bar of 3.5% and 22% for predicting no change", "least_change_taken_as_resolved": "13%"}, "mean bond length": {"bar": "missed, with an error in a change of 2.7% among films, against a bar of 2% and 22% for predicting no change", "least_change_taken_as_resolved": "4%"}, "mean coordination number": {"bar": "missed, with an error in a change of 13% (15% among films), against a bar of 10% and 69% for predicting no change", "least_change_taken_as_resolved": "17%"}}, "failed": {"Tauc gap, between like materials": "an error in a change of 29%, against a bar of 9% and 24% for predicting no change"}}, "atoms_in_the_cell": {"As": 28, "Ge": 36, "S": 10, "Te": 26}, "density_g_per_cm3": 4.854, "youngs_modulus_gpa": 30.752, "mean_coordination": 3.02, "mean_bond_length_angstrom": 2.529, "formation_energy_ev_per_atom": 0.034, "static_dielectric_constant": 18.475, "refractive_index": 3.921, "tauc_gap_ev": 0.744, "bulk_modulus_gpa": 20.743, "shear_modulus_gpa": 12.272, "electronic_dielectric_constant": 12.565, "hse06_gap_between_levels_at_gamma_ev": 0.89, "failures": [], "structure_from_the_learned_potential": {"cubic_cell_side_angstrom": 14.166, "positions_angstrom": {"As": [[3.75, 0.2, 10.53], [11.717, 14.068, 5.408], [0.194, 8.992, 0.264], [5.223, 1.821, 9.331], [3.625, 10.681, 10.695], [1.388, 12.814, 5.878], [10.371, 5.89, 1.149], [7.647, 0.2, 12.654], [14.113, 11.272, 3.071], [0.113, 10.615, 12.555], [14.114, 0.606, 10.391], [2.708, 1.87, 12.072], [8.884, 4.275, 14.118], [3.654, 8.203, 10.305], [13.116, 12.137, 0.0], [9.108, 5.892, 10.008], [0.81, 9.206, 3.977], [13.38, 8.462, 5.758], [5.854, 13.288, 14.05], [9.173, 13.332, 0.156], [12.439, 0.866, 8.544], [3.225, 9.217, 6.966], [12.546, 10.265, 1.492], [1.9, 0.446, 8.858], [12.767, 2.632, 13.981], [7.389, 12.624, 1.743], [1.266, 12.265, 8.277], [5.521, 8.635, 6.306]], "Ge": [[5.374, 12.592, 7.303], [13.281, 12.186, 5.204], [7.15, 7.624, 12.709], [13.063, 1.519, 4.221], [3.927, 8.41, 0.366], [11.025, 12.356, 13.011], [9.368, 8.648, 13.071], [7.315, 10.054, 1.825], [10.312, 0.343, 9.904], [13.569, 5.029, 4.912], [4.502, 2.723, 13.5], [7.473, 12.915, 10.666], [6.178, 0.976, 4.461], [5.908, 8.284, 3.76], [10.371, 1.088, 1.362], [12.126, 3.205, 9.301], [0.026, 3.095, 10.606], [5.34, 4.888, 2.046], [6.742, 5.563, 14.104], [10.005, 5.905, 7.746], [6.05, 10.913, 10.899], [2.561, 3.263, 5.131], [0.605, 1.891, 1.064], [6.087, 10.892, 5.612], [6.665, 14.129, 8.697], [3.514, 11.263, 8.317], [6.093, 7.711, 10.439], [2.033, 3.526, 2.362], [12.248, 4.348, 1.475], [5.64, 1.296, 0.985], [3.91, 2.004, 7.14], [7.835, 3.092, 7.725], [10.373, 10.459, 11.604], [2.403, 10.652, 5.156], [9.336, 8.027, 4.902], [1.031, 6.414, 8.364]], "S": [[0.233, 2.751, 5.59], [9.595, 8.003, 7.138], [9.444, 4.21, 6.448], [3.447, 4.321, 0.619], [4.419, 1.281, 2.812], [11.358, 0.135, 12.029], [4.43, 14.14, 5.915], [7.059, 9.503, 9.493], [14.11, 0.398, 2.628], [9.413, 9.475, 1.003]], "Te": [[0.289, 5.618, 2.164], [12.6, 9.514, 10.778], [11.356, 6.938, 13.075], [2.308, 10.453, 0.854], [5.992, 9.905, 13.387], [2.75, 7.127, 12.482], [11.72, 7.632, 3.843], [9.723, 3.345, 10.427], [11.289, 3.371, 3.699], [8.59, 0.547, 7.073], [9.6, 11.827, 9.484], [12.152, 10.509, 6.785], [4.415, 11.296, 3.56], [7.698, 6.261, 3.978], [8.537, 10.572, 4.567], [2.045, 5.888, 5.861], [0.139, 4.434, 12.801], [10.327, 13.373, 3.254], [12.617, 5.302, 7.741], [1.993, 4.086, 9.254], [1.903, 0.116, 13.817], [3.803, 6.939, 2.82], [7.987, 2.481, 1.838], [5.975, 4.148, 11.993], [5.851, 3.407, 5.713], [6.75, 5.784, 8.83]]}}, "structure_relaxed_by_dft": {"cubic_cell_side_angstrom": 14.189, "positions_angstrom": {"As": [[3.825, 0.219, 10.523], [11.744, 14.133, 5.437], [0.22, 8.924, 0.43], [5.276, 1.863, 9.333], [3.725, 10.793, 10.778], [1.382, 12.873, 5.908], [10.378, 5.997, 1.145], [7.894, 0.278, 12.621], [14.163, 11.325, 3.128], [0.253, 10.454, 12.67], [14.185, 0.573, 10.379], [2.75, 1.863, 12.065], [8.848, 4.42, 14.12], [3.623, 8.329, 10.381], [13.228, 12.09, 14.149], [8.995, 5.844, 10.055], [0.786, 9.236, 4.051], [13.36, 8.465, 5.815], [6.017, 13.447, 13.966], [9.312, 13.345, 0.116], [12.551, 0.847, 8.512], [3.143, 9.253, 7.095], [12.597, 10.308, 1.557], [1.956, 0.479, 8.854], [12.604, 2.665, 14.004], [7.486, 12.631, 1.603], [1.285, 12.335, 8.308], [5.397, 8.555, 6.432]], "Ge": [[5.398, 12.611, 7.354], [13.289, 12.202, 5.256], [7.168, 7.665, 12.649], [13.093, 1.542, 4.189], [4.026, 8.334, 0.49], [11.126, 12.261, 12.989], [9.416, 8.659, 12.948], [7.413, 10.037, 1.647], [10.454, 0.348, 9.925], [13.595, 5.002, 5.003], [4.482, 2.748, 13.541], [7.547, 12.956, 10.685], [6.198, 0.838, 4.438], [5.782, 8.344, 3.833], [10.48, 1.074, 1.383], [12.07, 3.181, 9.318], [14.13, 3.087, 10.656], [5.262, 4.893, 2.049], [6.682, 5.713, 14.171], [9.943, 5.943, 7.807], [6.168, 10.947, 10.919], [2.665, 3.369, 5.103], [0.49, 1.854, 0.951], [6.081, 10.795, 5.749], [6.715, 0.002, 8.71], [3.528, 11.324, 8.384], [6.069, 7.731, 10.387], [2.008, 3.352, 2.313], [12.217, 4.384, 1.509], [5.747, 1.392, 0.955], [3.989, 2.047, 7.084], [7.811, 3.177, 7.63], [10.497, 10.418, 11.486], [2.378, 10.667, 5.263], [9.273, 8.001, 4.886], [0.941, 6.428, 8.496]], "S": [[0.275, 2.771, 5.531], [9.516, 8.02, 7.14], [9.498, 4.248, 6.449], [3.355, 4.314, 0.595], [4.487, 1.17, 2.762], [11.503, 0.035, 12.003], [4.424, 14.152, 5.948], [7.153, 9.527, 9.497], [14.094, 0.373, 2.602], [9.541, 9.602, 0.783]], "Te": [[0.307, 5.494, 2.297], [12.769, 9.46, 10.764], [11.365, 6.889, 13.023], [2.336, 10.434, 0.896], [6.004, 9.929, 13.377], [2.65, 7.293, 12.546], [11.673, 7.701, 3.853], [9.607, 3.241, 10.357], [11.246, 3.335, 3.701], [8.597, 0.628, 7.055], [9.643, 11.899, 9.429], [12.201, 10.51, 6.884], [4.424, 11.245, 3.692], [7.645, 6.248, 3.944], [8.493, 10.573, 4.639], [1.976, 5.941, 5.985], [0.077, 4.416, 12.837], [10.257, 13.453, 3.343], [12.535, 5.349, 7.895], [1.9, 4.07, 9.281], [1.75, 0.064, 13.677], [3.697, 6.865, 2.934], [8.092, 2.574, 1.812], [5.907, 4.258, 12.06], [5.883, 3.386, 5.558], [6.658, 5.702, 8.807]]}}, "run_times": ["melt and quench on a learned NEP in LAMMPS, and an anneal on PET-MAD-S 1.6, 6 runs (100 atoms): 982 to 1,642 s each on 4 vCPUs (AMD EPYC, Intel Xeon).", "r²SCAN+rVV10 relaxation in VASP, 6 runs (100 atoms): 385 to 1,311 s each on 16 vCPUs (AMD EPYC).", "r²SCAN response to a field in VASP, 4 runs (100 atoms): 1,764 to 3,359 s each on 16 vCPUs (AMD EPYC, Intel Xeon).", "r²SCAN+rVV10 force constants in VASP, 3 runs (100 atoms): 474 to 574 s each on 16 vCPUs (AMD EPYC, Intel Xeon).", "r²SCAN+rVV10 elastic constants in VASP, 6 runs (100 atoms): 469 to 994 s each on 16 vCPUs (AMD EPYC).", "HSE06 levels in VASP, 4 runs (100 atoms): 164 to 187 s each on 16 vCPUs (AMD EPYC, Intel Xeon).", "r²SCAN optical spectrum in VASP, 4 runs (100 atoms): 328 to 698 s each on 16 vCPUs (AMD EPYC, Intel Xeon)."]}